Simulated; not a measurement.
{"property": "core-level binding energies and their shifts (XPS)", "surface": "GaAs(110), with one OH on each top Ga and one H on each top As", "species": "What this step leaves on the surface.", "step": "First ligand exchange, on GaAs(110), with one OH on each top Ga and one H on each top As: TiCl₄ binds at O–H and loses Cl as HCl", "equation": "O–H* + TiCl₄ → O–TiCl₃* + HCl", "notation": "A star marks what is bound to the surface.", "molecules": ["TiCl₄, titanium tetrachloride", "HCl, hydrogen chloride"], "structure_from": "r²SCAN+rVV10 in our DFT code relaxed it, after a search with a learned potential. In that functional the step's energy is -0.75 eV, where a negative one is downhill. That doesn't show that the step occurs, and the product may have lower forms.", "series": ["Core levels after a step on several surfaces: TiCl₄ binds at X–H and loses Cl as HCl, changing the surface", "Core levels after a step on GaAs(110), with one OH on each top Ga and one H on each top As: MCl₄ binds at O–H and loses Cl as HCl, changing the central atom M", "Core levels after a step on GaAs(110), with one OH on each top Ga and one H on each top As: TiL₄ binds at O–H and loses L as HL, changing the ligand L"], "slab": "The slab was cut from the bulk crystal, with 5 atomic layers and the same ending on its back. That and the lowest 2 atomic layers are held. The best arrangements from annealing with the learned potential PET-MAD-S were at most 0.01 eV lower in DFT. Here its cell has 30 Ga, 30 As, 12 O, 23 H, Ti and 3 Cl in all, on 1.35 nm², which makes 0.74 of the added species per nm². The clean face is metastable, as a rearranged form of a slab of 96 atoms lies about 0.8 eV lower in r²SCAN+rVV10.", "definition": "A binding energy is the energy that takes one electron out of that atom's core shell, with the other electrons relaxed and the nuclei held, as in the main line of an X-ray photoelectron spectrum (XPS). It counts from the clean face's vacuum level, with the substrate's own lines held where they are on the clean face, as spectra are aligned in practice. A measured spectrum counts from the sample's Fermi level, and so lies several eV lower, so it's the distances between the lines here, the substrate's included, that compare with one. A shift is this line less the other, so that a positive one is a higher binding energy. Its initial-state part is the change in the depth of the shell's Kohn–Sham level without a hole, and its final-state part is the rest, which is negative where the hole is better screened. Satellites, multiplets and vibrations are left out.", "method": "Plane-wave PAW DFT in VASP 6.6.1, in r²SCAN, HSE06 and PBEsol, all on that one structure, with a cutoff of 450 eV, real-space projectors, Gaussian smearing of 0.05 eV, a shifted 2×2 mesh, and the Coulomb kernel cut off across the vacuum. The PAW files are Ga_d, As_GW, O, H, Ti_sv and Cl_GW. Each energy is the difference of two self-consistent total energies, with and without the hole (ΔSCF). The hole is spherical and has no spin, and the rest of the core is frozen. The runs have no spin. The electron leaves the slab. Our own classical correction turns the thin slab, with a hole in every cell, into a thick solid with one hole. It treats the hole as a charge in a layered dielectric (after Komsa and Pasquarello, Phys. Rev. Lett. 110, 095505, 2013), whose permittivity is the slab's own answer to a field in r²SCAN. With a hole the bands' fillings are held, with few or no empty bands, so VASP's warnings of too few bands and of their order are expected. The energy is minimised until a step gains under 3 meV, or for at most 16 steps (twice, if those still gain over 30), in PBEsol from the ground state's orbitals, and then in each other functional from the last one's. That aims at the state which grows out of the ground state, though where the hole pulls an empty level down, electrons can drift into it. HSE06 took one point of that mesh, plus r²SCAN's change from there to the whole mesh. Charges are Bader's, from critic2, and count the hole's own. They're only a rough guide to a shift, since a hole makes its atom's basin swell, and the border between two atoms of one element moves easily. So a species' gain of Bader electrons overstates what the hole draws from the slab, most of all where its atom is bonded to the surface. A bond here is a distance within about 0.4 Å of the sum of two covalent radii.", "scale": "The calculation gives only differences, so each functional is made to match one measured line of each element, which no shift depends on: Ti 2p3/2 at 453.8 eV from the Fermi level in titanium (as given by the X-Ray Data Booklet), with HSE06 made to match r²SCAN on TiCl4 gas instead; Cl 2p3/2 at 207.39 eV in HCl gas (as given by Beach, 1985); O 1s at 539.9 eV in H2O gas (as given by Ozaki et al., 2016); As 3d5/2 at 41.7 eV from the Fermi level in arsenic (as given by the X-Ray Data Booklet), with HSE06 made to match r²SCAN on AsH3 gas instead; Ga 2p3/2 at 1116.4 eV from the Fermi level in gallium (as given by the X-Ray Data Booklet), with HSE06 made to match r²SCAN on GaMe3 gas instead. ", "known_errors": "Our lab check was on bare and ended faces of Si, Ge, diamond and SiC, small organic molecules on Si and Ge, and bare III–V faces. r²SCAN missed 31 measured shifts between two lines of one element in one sample by 0.12 eV on average, or 25% of their mean size (HSE06 by 0.12 eV and PBEsol by 0.14 eV), and by 0.6 at most, and had the right sign in 24 of the 25 of 0.2 eV or more. It missed 6 distances between lines of unlike elements by 0.17 eV on average, or 0.06% (HSE06 by 0.16 eV and PBEsol by 0.24 eV), and by 0.3 at most. In a change of those from one species or surface to another it missed by 0.23 eV, or 25% of the changes' mean size. That met our own marks. It had no case like this one, with such a species on this sort of substrate, so these values' errors may be larger. A transition metal's own line in a compound is less sure: r²SCAN missed 6 measured shifts of Ti, Cr, Fe and Co between gases by 0.45 eV on average, or 18% (HSE06 by 0.30 eV). The scale of Ti, As and Ga is set in a metallic crystal, and carries over to other materials less well. On such scales r²SCAN's binding energies of gases were off from measurements by -0.1 to +0.1 eV for Sn, -1.2 to -0.3 eV for Ti, -1.1 to -0.3 eV for Cr, +0.3 to +0.4 eV for Fe and +0.2 to +0.9 eV for Co (at most 0.3%), and no other element was tested. A distance between such a line and another element's has that error too, and shifts between like compounds should be surer. On the molecules by which we chose the PAW files, r²SCAN's shifts differed on average from those of all-electron PySCF, whose whole core relaxes, by 0.09 eV for Ti (3%; 3 molecules; 0.10 eV in the final-state part alone), 0.09 eV for Cl (3%; 7 molecules; 0.03 eV in the final-state part alone), 0.03 eV for O (2%; 8 molecules; 0.05 eV in the final-state part alone), 0.07 eV for As (3%; 3 molecules; 0.03 eV in the final-state part alone) and 0.04 eV for Ga (2%; 4 molecules; 0.29 eV in the final-state part alone). In tests on a few insulators and semiconductors, a line moved by 0.03 eV on average and 0.16 at most with the holes twice as far apart, at the same coverage (21 holes, in PBEsol); by 0.03 eV on average and 0.10 at most with a thicker slab (9 holes, in PBEsol); by 0.01 eV on average and 0.08 at most with a finer k-mesh (15 holes, in PBEsol); by 0.03 eV on average and 0.13 at most with a cutoff of 600 eV and exact projectors (9 holes, in r²SCAN). Between our thin slabs of one compound, the distance of the substrate's own lines from each other varies by up to about 0.4 eV (0.7 in SrTiO₃). No shift of a surface species from a free molecule was checked against measurements, and such a one also has the error of the face's vacuum level. The lines are for this coverage, and include the field of the species in the other cells. In three PBEsol tests outside metals, a quarter of the coverage moved a line by 0.14 to 0.37 eV, or 14 to 27% of the species' change to the vacuum level. A line also depends on its structure: bonds 0.02 Å shorter moved one molecule's Hf 4f by 0.22 eV.", "substrate": {"about": "Its own lines are of a hole on one atom near the clean slab's middle, which is only 5 Å under its outermost atoms, moved by their initial-state shifts to the mean of that element's atoms there.", "binding_energy_eV": {"Ga 2p3/2": {"r²SCAN": 1121.82, "HSE06": 1121.91, "PBEsol": 1121.65}, "As 3d5/2": {"r²SCAN": 45.8, "HSE06": 45.9, "PBEsol": 45.85}}, "electronic_permittivity_in_the_slab's_middle_in_r²SCAN": 10.1, "change_of_the_vacuum_level_from_the_clean_face's_in_r²SCAN_eV": 0.31}, "lines": [{"line": "Ti 2p3/2", "atom": "Ti1", "which_is": "Ti in Cl3Ti, bonded to 3 Cl, and to O of the surface", "atoms_like_it_with_itself": 1, "bond_lengths_ang": {"Cl": [2.22, 2.22, 2.22], "surface O": [1.7]}, "height_over_the_clean_face's_outermost_heavy_atom_ang": 1.6, "rerun": "So r²SCAN and HSE06 were run again from r²SCAN's own ground state, which stops sooner, with less of that transfer, and those are the values here. Where a transfer is real, the first value may be the better one. PBEsol's correction for the images takes the new dipole too. At first r²SCAN gave 461.91 eV.", "doubt": "Its energy was slow to settle, probably as electrons drifted into a level that the hole pulls down. So every functional's value may include some or all of that transfer, and a measured line may be split, or lie higher. ", "binding_energy_eV": {"r²SCAN": 462.21, "HSE06": 462.27, "PBEsol": 461.74}, "shifts": [{"from": "free TiCl4's Ti bonded to 4 Cl", "eV": {"r²SCAN": -2.74, "HSE06": -2.69, "PBEsol": -2.81}, "initial-state_part_in_r²SCAN_eV": -0.92, "final-state_part_in_r²SCAN_eV": -1.82}], "in_r²SCAN": {"bader_charge_without_and_with_the_hole_e": [2.06, 1.8], "species'_gain_of_bader_electrons_with_the_hole": 0.7, "correction_for_the_hole's_images_already_included_eV": 2.51}}, {"line": "Cl 2p3/2", "atom": "Cl2", "which_is": "Cl in Cl3Ti, bonded to Ti", "atoms_like_it_with_itself": 3, "bond_lengths_ang": {"Ti": [2.22]}, "hydrogen_bonds": ["accepted from O, 2.57 Å from the H"], "height_over_the_clean_face's_outermost_heavy_atom_ang": 2.4, "binding_energy_eV": {"r²SCAN": 204.22, "HSE06": 204.3, "PBEsol": 204.17}, "shifts": [{"from": "free TiCl4's Cl bonded to Ti", "eV": {"r²SCAN": -1.81, "HSE06": -1.77, "PBEsol": -1.86}, "initial-state_part_in_r²SCAN_eV": -0.67, "final-state_part_in_r²SCAN_eV": -1.14}], "in_r²SCAN": {"bader_charge_without_and_with_the_hole_e": [-0.57, 0.1], "species'_gain_of_bader_electrons_with_the_hole": 0.22, "correction_for_the_hole's_images_already_included_eV": 2.9}}, {"line": "O 1s", "atom": "O3", "which_is": "surface O bonded to Ga, and to Ti of the species", "atoms_like_it_with_itself": 1, "bond_lengths_ang": {"Ga": [1.87], "species Ti": [1.7]}, "height_over_the_clean_face's_outermost_heavy_atom_ang": -0.1, "binding_energy_eV": {"r²SCAN": 535.88, "HSE06": 535.9, "PBEsol": 535.92}, "in_r²SCAN": {"bader_charge_without_and_with_the_hole_e": [-1.08, -0.69], "correction_for_the_hole's_images_already_included_eV": 2.67}}], "agreement_of_the_functionals": {"shifts_whose_sign_they_agree_on": 2, "shifts_whose_sign_they_disagree_on": 0, "their_mean_span": "0.11 eV, or 5% of the shifts' mean size"}, "clean_face's_top_atoms'_binding_energies_in_r²SCAN_eV": ["O bonded to H and Ga, 0.0 Å deep: 535.69"], "structure": {"about": "In Å, with z along the outward normal. The atoms with lines are numbered, and the rest of the species and the slab's nearest atoms follow.", "cell_ang": [[11.98, 0.0, 0.0], [0.0, 11.295, 0.0], [0.0, 0.0, 24.0]], "atoms": ["Ti1 0.00 0.00 0.00", "Cl2 1.82 0.95 0.85", "O3 0.01 0.30 -1.67", "Cl -1.82 0.96 0.84", "Cl -0.01 -2.20 0.33", "Ga 0.01 1.42 -3.18", "H -3.60 0.35 -0.89", "H 3.61 0.36 -0.89", "H -2.06 -1.98 -1.97", "H 2.07 -2.01 -1.95", "H 0.26 -5.22 -0.85", "As 0.01 -0.06 -5.10", "O 3.90 0.02 -1.74", "O -3.90 0.02 -1.74", "As -2.02 2.75 -3.15", "As 2.03 2.76 -3.15"]}, "run_times": ["the ground state of a slab in VASP, in PBEsol and then r²SCAN, with its answer to a field (99 atoms): 788 s on 16 vCPUs (Intel Xeon).", "the ground state of a slab in VASP, in PBEsol and then r²SCAN and then HSE06 (99 atoms): 1,871 s on 16 vCPUs (AMD EPYC).", "a core hole of a slab in VASP, in PBEsol and then r²SCAN, 3 runs (99 atoms): 508 to 1,028 s each on 16 vCPUs (AMD EPYC, Intel Xeon).", "a core hole of a slab in VASP, in PBEsol and then r²SCAN and then HSE06, 3 runs (99 atoms): 1,129 to 2,632 s each on 16 vCPUs (AMD EPYC, Intel Xeon).", "a core hole of a slab in VASP, in r²SCAN (99 atoms): 617 s on 16 vCPUs (Intel Xeon).", "a core hole of a slab in VASP, in r²SCAN and then HSE06 (99 atoms): 1,818 s on 16 vCPUs (AMD EPYC)."]}